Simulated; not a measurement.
{"formula": "Y2Rh4GaGe3", "space_group": "P-4m2", "property": "electric field gradients and quadrupole couplings", "method": {"name": "r²SCAN", "program": "dft", "known_error": "In our tests on 74 crystals, 83 quadrupole couplings of various elements lay typically 10% from the measured ones, and within 25% four times in five, though small ones can be far off."}, "notes": ["The gradients are for atoms at rest. Vzz is the tensor's principal value of largest size. A coupling is the size of eQVzz/h, for the isotope's tabulated quadrupole moment Q (Stone, IAEA, INDC(NDS)-0833, 2021). A site's number counts its element's sites in the structure's order."], "caution": "Some of these results are doubtful; see the notes after them.", "values": {"sites": {"Y": {"Vzz_1e21_V_per_m2": 2.77, "asymmetry": 0.3}, "Rh1": {"Vzz_1e21_V_per_m2": 1.92, "asymmetry": 0.0}, "Rh2": {"Vzz_1e21_V_per_m2": 2.49, "asymmetry": 0.0}, "Rh3": {"Vzz_1e21_V_per_m2": 3.31, "asymmetry": 0.68}, "Ga": {"Vzz_1e21_V_per_m2": -3.35, "asymmetry": 0.0, "Vzz_axis": "along c", "isotope": "69Ga", "quadrupole_coupling_size_MHz": 13.9, "highest_NQR_line_MHz": 6.93}, "Ge1": {"Vzz_1e21_V_per_m2": -3.85, "asymmetry": 0.0, "isotope": "73Ge", "quadrupole_coupling_size_MHz": 18.3, "highest_NQR_line_MHz": 3.04}, "Ge2": {"Vzz_1e21_V_per_m2": -5.1, "asymmetry": 0.1, "isotope": "73Ge", "quadrupole_coupling_size_MHz": 24.2, "highest_NQR_line_MHz": 4.03}}}, "structure": {"cell": {"a": 4.164, "c": 10.101}, "sites": [["Y", "2g", 0, 0.5, 0.2532], ["Rh", "1a", 0, 0, 0], ["Rh", "1b", 0.5, 0.5, 0], ["Rh", "2g", 0, 0.5, 0.6328], ["Ga", "1c", 0.5, 0.5, 0.5], ["Ge", "1d", 0, 0, 0.5], ["Ge", "2g", 0, 0.5, 0.8697]], "relaxed_in": "r²SCAN", "starting_structure": "a calculated one from the Alexandria database"}, "ground_state": {"method": "r²SCAN", "program": "dft", "energy_above_hull_meV_per_atom": 24, "magnetic_order": "none"}, "notes_on_the_results": {"notes": ["By Löwdin's projections, Ga's p orbital along the axis of Vzz holds 0.85 electrons, and the two across it 0.71 each on average. These counts move charge from anions to cations, so they compare only between sites with like neighbours, and to about 0.03 electron. In our tests an imbalance of under 0.2 electron followed the gradient poorly.", "At Y, Rh1, Rh2, Rh3, Ge1 and Ge2, a coarser mesh of k-points may change the gradient by up to a quarter, or by 0.04 × 10²¹ V/m² where it is small."]}, "run_times": {"this_property": ["r²SCAN single point with electric field gradients (10 atoms, 2,250 k-points): 25 s on 16 vCPUs (AMD EPYC).", "r²SCAN single point with electric field gradients (10 atoms, 1,024 k-points): 62 s on 4 vCPUs (AMD EPYC).", "r²SCAN single point (10 atoms, 486 k-points): 49 s on 4 vCPUs (AMD EPYC).", "Together these used 14 vCPU-minutes."]}}